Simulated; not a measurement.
{"formula": "Zn2FeAl3O8", "space_group": "R-3m", "property": "altermagnetism and spin splitting", "method": {"name": "r²SCAN+U (U = 2.5 eV on Fe)", "program": "dft", "known_error": "Its classing of a given order agreed with a second analysis for all 137 antiferromagnets in our tests, so it is as sure as the calculated order and structure."}, "notes": ["The remaining notes are on the crystal's structure and ground state.", "In our tests on oxides, the gap in r²SCAN with a U missed measured ones by 0.5 eV on average, and was about as often too wide as too narrow.", "r²SCAN+U can choose the wrong magnetic order, or give one to a crystal that really has none."], "structure": {"cell": {"a": 5.745, "c": 14.334}, "sites": [["Zn", "6c", 0, 0, 0.3743], ["Fe", "3a", 0, 0, 0], ["Al", "9d", 0.5, 0, 0.5], ["O", "6c", 0, 0, 0.2364], ["O", "18h", 0.1516, 0.8484, 0.0927]], "relaxed_in": "r²SCAN+U (U = 2.5 eV on Fe)", "starting_structure": "a calculated one, made by putting other elements into a structure from the Materials Project or the Crystallography Open Database and relaxing it with the learned potential PET-OMat"}, "values": {"is_altermagnet": false, "largest_spin_moment_within_a_sphere_μB": 4.0}, "ground_state": {"method": "r²SCAN+U", "program": "dft", "energy_above_hull_meV_per_atom": 10, "magnetic_order": "antiferromagnetic"}, "notes_on_the_results": {"notes": ["In the calculated order, spins are parallel out to 5.74 Å, and opposed in all of the Fe–Fe pairs at 5.82 Å and in all at 8.18 Å. The real crystal's pattern can be another.", "It isn't an altermagnet, since a translation takes one spin's atoms to the other's, which makes the two spins' bands the same at every k-point. None of the orders that were searched is one."]}}